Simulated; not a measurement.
{"material": "amorphous Ga₅₂In₃₉Sn₉ oxide", "family": "amorphous oxide semiconductors", "design": {"base": "Ga", "second": "In", "second_percent": 39, "third": "Sn", "third_percent": 9, "fourth": null, "fourth_percent": 0}, "nominal_atomic_percent": {"Ga": 20.43, "In": 15.32, "O": 60.71, "Sn": 3.54}, "method": "One cell of this glass, which learned potentials quenched from the melt and DFT then relaxed. One cell's values scatter about the glass's. Springs kept the hot anions from pairing. So fast a quench leaves more disorder than a real glass has, and the composition may really crystallise or unmix. VASP then calculated the cells in r²SCAN+rVV10 at one k-point, without spin. A cell counts as relaxed if no force is over 0.15 eV/Å. A learned potential proposes how the ions follow a strain or a field, and directions in which it slides are pinned. That can leave one cell's modulus a fifth too high. The moduli are Voigt's averages, an upper bound. Neighbours are counted within 1.32 times the cation's usual distance to its three nearest anions, and their means are over the cations. The mean bond length averages each kind of bond's median. The formation energy is from the elements' crystals and molecules, whose runs had their own cutoff and k-meshes, with no correction. The electrons' responses are plain r²SCAN's. ε∞ is from our DFT code, by perturbation theory on a 3×3×3 mesh, with the cells as VASP had relaxed them. The ions' part of κ is VASP's, with Born charges from a finite field at one k-point. The spectrum is VASP's, of independent electrons on a 3×3×3 mesh, with the empty bands raised by HSE06's shift. Tauc's line is fitted where α is 30,000 to 200,000 per cm, and no gap is given where it ends well below the cells' lowest transitions. The index is at 633 nm, from our DFT code's ε∞, with that spectrum's dispersion.", "check_against_measurements": {"summary": "Against measurements on dense films and bulk glasses of oxides and oxynitrides, this method's mean error, and its root-mean-square error in a change, were: density 1% low and 5% (45 cases); Young's modulus 18% low and 21% (29 cases); index 1% high and 3% (34 cases); dielectric constant κ 3% low and 37% (76 cases); Tauc gap 13% low and 23% (31 cases, and 1 with no value). Over amorphous materials of all sorts, they were 1% high and 2% for 50 bond lengths, and 1% high and 13% for 53 coordination numbers. No formation energy or thermal conductivity was compared. Those cases had ε∞ from VASP's finite field at one k-point, so the index and κ with our DFT code's ε∞ haven't been compared with measurements.", "properties": {"density": {"bar": "met", "least_change_taken_as_resolved": "12%"}, "Young's modulus": {"bar": "missed, with an error in a change of 21% (23% among films), against a bar of 11% and 64% for predicting no change", "least_change_taken_as_resolved": "26%"}, "refractive index": {"bar": "missed, with an error in a change of 4.1% among films, against a bar of 3.5% and 19% for predicting no change", "least_change_taken_as_resolved": "7%"}, "dielectric constant κ": {"bar": "missed, with an error in a change of 37% (45% among films), against a bar of 15% and 90% for predicting no change", "least_change_taken_as_resolved": "57%"}, "mean bond length": {"bar": "missed, with an error in a change of 2.7% among films, against a bar of 2% and 22% for predicting no change", "least_change_taken_as_resolved": "4%"}, "mean coordination number": {"bar": "missed, with an error in a change of 13% (15% among films), against a bar of 10% and 69% for predicting no change", "least_change_taken_as_resolved": "17%"}}}, "atoms_in_the_cell": {"Ga": 21, "In": 15, "O": 62, "Sn": 4}, "density_g_per_cm3": 5.953, "youngs_modulus_gpa": 115.952, "mean_coordination": 5.0, "mean_bond_length_angstrom": 2.018, "formation_energy_ev_per_atom": -1.891, "static_dielectric_constant": 13.659, "refractive_index": 2.033, "bulk_modulus_gpa": 104.932, "shear_modulus_gpa": 44.06, "electronic_dielectric_constant": 3.959, "hse06_gap_between_levels_at_gamma_ev": 2.751, "failures": [], "structure_from_the_learned_potential": {"cubic_cell_side_angstrom": 10.933, "positions_angstrom": {"Ga": [[8.878, 7.486, 1.528], [10.247, 1.88, 1.137], [4.43, 4.811, 2.756], [7.502, 4.706, 1.562], [4.558, 10.406, 2.102], [5.686, 1.293, 8.338], [5.261, 9.186, 9.158], [1.007, 7.075, 4.834], [8.345, 4.63, 6.213], [5.885, 2.039, 1.95], [1.569, 5.067, 7.192], [7.415, 9.381, 4.07], [3.988, 7.486, 0.795], [4.21, 6.288, 8.694], [7.953, 1.889, 10.265], [7.947, 10.555, 1.536], [6.969, 6.479, 4.027], [2.642, 3.212, 4.913], [10.19, 3.341, 8.697], [1.186, 7.196, 9.948], [3.073, 0.711, 10.056]], "In": [[1.33, 6.998, 1.975], [9.948, 7.982, 6.738], [0.427, 10.916, 7.667], [4.974, 4.0, 6.465], [2.135, 1.461, 2.171], [7.749, 5.62, 9.275], [0.778, 9.762, 0.347], [7.821, 2.369, 4.217], [3.951, 8.322, 4.171], [8.72, 8.631, 9.614], [6.642, 7.558, 6.835], [10.472, 4.302, 3.211], [10.724, 2.126, 5.525], [10.906, 9.874, 3.673], [1.877, 4.088, 10.503]], "O": [[9.829, 2.398, 2.839], [3.953, 4.424, 4.463], [6.835, 3.751, 5.649], [8.51, 7.222, 8.01], [6.167, 0.198, 1.576], [6.204, 5.409, 2.741], [2.247, 8.178, 0.339], [10.585, 1.884, 7.683], [3.436, 5.062, 7.394], [2.395, 7.083, 8.585], [8.05, 6.297, 5.533], [8.782, 4.322, 7.97], [2.757, 7.125, 5.531], [5.961, 0.497, 6.676], [3.54, 9.849, 5.736], [0.76, 4.415, 8.775], [1.458, 2.729, 3.63], [1.294, 3.625, 6.073], [9.488, 9.923, 7.897], [0.907, 5.726, 3.549], [7.798, 9.143, 5.864], [9.416, 3.018, 10.372], [6.68, 4.709, 10.831], [10.848, 8.505, 9.837], [9.463, 3.756, 5.013], [4.623, 8.14, 7.709], [5.645, 9.924, 4.052], [0.367, 6.296, 6.485], [5.994, 5.873, 8.057], [0.932, 5.829, 0.229], [3.265, 2.522, 10.066], [4.551, 10.927, 9.139], [3.441, 6.147, 1.956], [3.801, 2.137, 5.93], [0.98, 2.631, 0.786], [3.545, 0.441, 3.347], [8.992, 5.555, 2.227], [0.408, 0.18, 1.883], [3.209, 0.108, 0.852], [8.931, 0.736, 0.439], [10.41, 8.176, 4.764], [8.666, 1.156, 5.683], [10.559, 8.33, 1.784], [4.536, 8.601, 2.126], [3.787, 5.184, 10.207], [7.714, 7.852, 3.044], [4.509, 3.313, 1.573], [6.19, 2.032, 10.799], [0.948, 9.01, 7.192], [7.54, 1.139, 8.643], [8.646, 10.493, 3.237], [6.945, 9.348, 8.506], [5.584, 7.215, 4.999], [5.395, 3.081, 8.396], [1.449, 0.028, 9.571], [0.472, 0.213, 5.366], [1.822, 8.455, 3.476], [7.464, 2.966, 2.136], [8.66, 6.74, 10.73], [4.942, 7.703, 10.204], [5.855, 1.764, 3.845], [8.052, 9.033, 0.605]], "Sn": [[5.002, 3.596, 10.365], [7.905, 10.829, 7.036], [2.782, 8.448, 6.994], [4.688, 0.532, 5.058]]}}, "structure_relaxed_by_dft": {"cubic_cell_side_angstrom": 10.908, "positions_angstrom": {"Ga": [[8.874, 7.449, 1.539], [10.223, 1.863, 1.144], [4.423, 4.787, 2.751], [7.513, 4.701, 1.525], [4.547, 10.363, 2.102], [5.675, 1.301, 8.325], [5.243, 9.172, 9.143], [1.0, 7.073, 4.833], [8.363, 4.63, 6.183], [5.86, 2.022, 1.927], [1.555, 5.065, 7.186], [7.408, 9.359, 4.06], [3.978, 7.433, 0.778], [4.197, 6.282, 8.667], [7.925, 1.889, 10.26], [7.931, 10.517, 1.528], [6.98, 6.434, 4.021], [2.636, 3.217, 4.92], [10.165, 3.329, 8.713], [1.152, 7.176, 9.916], [3.056, 0.723, 10.029]], "In": [[1.333, 6.999, 1.977], [9.873, 7.946, 6.694], [0.42, 10.859, 7.669], [4.995, 4.027, 6.438], [2.159, 1.488, 2.163], [7.731, 5.587, 9.242], [0.78, 9.743, 0.36], [7.837, 2.367, 4.164], [3.952, 8.291, 4.167], [8.685, 8.602, 9.603], [6.613, 7.549, 6.824], [10.511, 4.263, 3.198], [10.689, 2.113, 5.565], [10.903, 9.873, 3.67], [1.863, 4.107, 10.502]], "O": [[9.796, 2.366, 2.856], [3.95, 4.439, 4.472], [6.84, 3.795, 5.56], [8.47, 7.194, 8.012], [6.147, 0.177, 1.539], [6.202, 5.378, 2.718], [2.246, 8.156, 0.321], [10.559, 1.855, 7.717], [3.423, 5.043, 7.38], [2.375, 7.071, 8.556], [8.08, 6.321, 5.535], [8.757, 4.285, 7.947], [2.754, 7.112, 5.534], [5.951, 0.494, 6.659], [3.534, 9.838, 5.735], [0.741, 4.438, 8.779], [1.47, 2.783, 3.592], [1.285, 3.59, 6.092], [9.455, 9.892, 7.886], [0.923, 5.726, 3.548], [7.783, 9.129, 5.861], [9.378, 3.045, 10.399], [6.636, 4.698, 10.787], [10.798, 8.499, 9.822], [9.482, 3.757, 4.993], [4.612, 8.12, 7.685], [5.627, 9.893, 4.041], [0.327, 6.268, 6.463], [5.975, 5.836, 8.006], [0.888, 5.824, 0.251], [3.23, 2.54, 10.01], [4.516, 10.902, 9.098], [3.411, 6.108, 1.951], [3.819, 2.146, 5.915], [0.977, 2.638, 0.79], [3.537, 0.448, 3.346], [8.994, 5.529, 2.259], [0.425, 0.2, 1.891], [3.205, 0.112, 0.849], [8.928, 0.704, 0.412], [10.374, 8.18, 4.737], [8.648, 1.174, 5.675], [10.543, 8.336, 1.792], [4.526, 8.553, 2.116], [3.768, 5.2, 10.205], [7.707, 7.827, 3.043], [4.455, 3.276, 1.567], [6.134, 2.005, 10.737], [0.918, 8.96, 7.163], [7.538, 1.162, 8.616], [8.632, 10.497, 3.236], [6.927, 9.339, 8.496], [5.582, 7.18, 4.986], [5.387, 3.096, 8.358], [1.436, 0.013, 9.554], [0.481, 0.212, 5.372], [1.834, 8.461, 3.474], [7.458, 2.938, 2.061], [8.634, 6.676, 10.727], [4.946, 7.666, 10.167], [5.871, 1.748, 3.823], [8.017, 8.982, 0.611]], "Sn": [[4.969, 3.595, 10.321], [7.894, 10.82, 7.024], [2.767, 8.448, 6.983], [4.685, 0.539, 5.046]]}}, "run_times": ["r²SCAN response to a field in our DFT code, 4 runs (99 to 102 atoms): 28 to 34 s each on one H100."]}